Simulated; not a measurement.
{"formula": "Sr3CrN3", "space_group": "P6_3/m", "property": "phonon-limited electrical resistivity", "method": {"name": "An attempt at harmonic phonons and their coupling to the electrons by linear response in r²SCAN, without spin–orbit coupling, and then at the Boltzmann equation, whose result our own script scales to the converged plasma energy", "program": "dft"}, "notes": ["The DFT code relaxed the crystal again in r²SCAN, where its volume is the same. Linear response gave its harmonic phonons and their coupling to the electrons, on a mesh that stands for a supercell 16 Å wide. The electrons' smearing of 0.4 eV, with which the phonons were calculated, can hide a weak charge-density wave. For the sums over the Fermi surface, the phonons and their coupling were interpolated onto a much denser mesh."], "caution": "Some of these results are doubtful; see the notes after them.", "structure": {"cell": {"a": 7.787, "c": 5.211}, "sites": [["Sr", "6h", 0.3569, 0.0832, 0.25], ["Cr", "2c", "1/3", "2/3", 0.25], ["N", "6h", 0.1224, 0.684, 0.25]], "relaxed_in": "r²SCAN", "starting_structure": "a calculated one from the Materials Project"}, "values": {"resistivity_300K_microohm_cm": null}, "ground_state": {"method": "r²SCAN", "program": "dft", "energy_above_hull_meV_per_atom": 0, "magnetic_order": "none"}, "notes_on_the_results": {"notes": ["No value is given. It is a semimetal or a poor metal, with a plasma energy of 1.3 eV in r²SCAN, whose few carriers depend too much on the functional and the mesh.", "The run's numbers follow all the same. They may be far off.", "By the Boltzmann equation, phonons give a perfect crystal 65.9 μΩ cm at 300 K, as the inverse of its mean conductivity. It is 438 in the plane of a and b, and 24.4 along c.", "Carriers, in r²SCAN: a plasma energy of 1.26 eV, 0.13 states per eV per atom at the Fermi level, and a root mean square speed of 0.31 × 10⁶ m/s. The plasma energy is a root mean square over directions. It is 0.541 in the plane of a and b, and 2.04 along c.", "Scattering: λ = 0.11, and λ_tr = 0.10 with each collision counted by how much it turns the current. Half of λ_tr comes from phonons under 24.6 meV. The lifetime, by Drude's formula, is 47.1 fs.", "In μΩ cm, the resistivity is 1207 λ_tr over the square of the plasma energy in eV, times 0.87 for how fully 300 K excites the phonons, and times 1.02 for the rest: the current favours the states that scatter least, and the bands change within kT of the Fermi level. With only the temperature and the phonons' excitation changed, as in Ziman's formula, it rises by 0.404% per K at 300 K, and falls to 7.86 μΩ cm at 77 K, where that formula errs high. Half of the resistivity at 77 K comes from phonons under 16.4 meV.", "The mean free path, weighted by the current, is 15.1 nm. A square wire 8 nm wide along c, the best of three directions at right angles, would have 41.5 μΩ cm, if its walls scatter every electron diffusely. Wires in other directions may differ: in our two tests on cubic metals, they gave up to 7% more in NiAl, and about twice as much in ReO₃.", "By Drude's formula, the resistivity is scaled from the plasma energy on the Fermi surface's mesh to the converged one. The mean free path isn't scaled, and its change with the mesh isn't given. With an eighth of the points on the mesh for the Fermi surface, the resistivity comes out 1% lower, and the wire's differs by 1%. The full mesh's density of states is within 3% of the converged one. The phonons' own mesh wasn't refined. At q = (0, 0, 0.5) and q = (0.5, 0, 0.5) in the reciprocal axes of the cell that is given, where a distortion would double the primitive cell, the phonons are merely interpolated, so an instability there could be missed.", "The remaining notes are on the crystal's structure and ground state.", "The ground state's bands, in r²SCAN, touch or overlap only slightly, and that functional can close a real gap."], "on_the_method": {"known_error": "In our tests it gave 0.35 to 1.6 times the measured resistivities of 37 compounds, and typically 0.85 times. Those runs had passed the checks that this one failed."}}, "run_times": {"this_property": ["r²SCAN single point (14 atoms, 45 k-points): 7 s on 4 vCPUs (Intel Xeon).", "r²SCAN single point (14 atoms, 490 k-points): 6 s on 16 vCPUs (AMD EPYC).", "r²SCAN relaxation, 2 runs (14 atoms, 3 steps): 7 s (96 k-points) and 7 s (175 k-points) on 16 vCPUs.", "r²SCAN DFPT electron–phonon coupling with its ground state, Boltzmann resistivity and Eliashberg equations (14 atoms, 96 k-points, 12-point q-mesh, 2,592-point fine k- and q-mesh): 26 min on 60 vCPUs (Intel Xeon).", "Together these used 26 vCPU-hours."]}}